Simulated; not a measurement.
{"formula": "La2Pd4InSn3", "space_group": "P-4m2", "property": "plasma frequency and Fermi velocity", "method": {"name": "r²SCAN", "program": "The DFT code and BoltzTraP2 26.3.1", "known_error": "In our tests on 28 metals, its plasma frequencies missed the measured ones by 13% in the median and were mostly too high, most of all in the magnets Fe and FeSn, at 1.7 and 2.6 times the measured."}, "notes": ["BoltzTraP2 interpolated the bands from 594 irreducible k-points. The sums over the Fermi surface are at 300 K, without spin–orbit coupling. The plasma frequency is Drude's, unscreened. All electrons are taken to have one mean free path λ, which isn't calculated. Correlations that make electrons heavier are left out."], "values": {"plasma_frequency_eV": 4.34, "rms_fermi_velocity_1e5_m_per_s": 5.16, "resistivity_times_mean_free_path_1e-16_ohm_m2": 14.9, "lowest_plasma_frequency_eV": 3.57, "highest_plasma_frequency_eV": 4.68, "resistivity_times_mean_free_path_along_best_axis_1e-16_ohm_m2": 12.7, "resistivity_times_mean_free_path_along_worst_axis_1e-16_ohm_m2": 23.3}, "structure": {"cell": {"a": 4.604, "c": 10.723}, "sites": [["La", "2g", 0, 0.5, 0.2424], ["Pd", "1a", 0, 0, 0], ["Pd", "1b", 0.5, 0.5, 0], ["Pd", "2g", 0, 0.5, 0.6309], ["In", "1c", 0.5, 0.5, 0.5], ["Sn", "1d", 0, 0, 0.5], ["Sn", "2g", 0, 0.5, 0.8737]], "relaxed_in": "r²SCAN", "starting_structure": "a calculated one from the Alexandria database"}, "ground_state": {"method": "r²SCAN", "program": "dft", "energy_above_hull_meV_per_atom": 0, "magnetic_order": "none"}, "notes_on_the_results": {"notes": ["The plasma frequency is 4.68 eV in the ab plane and 3.57 along c, with a root mean square of 4.34. On their own k-mesh, these sums have 0.62 states per eV and atom at the Fermi level.", "The resistivity times λ is 12.7 × 10⁻¹⁶ Ω m² in the ab plane and 23.3 along c, with a harmonic mean of 14.9."]}, "run_times": {"this_property": ["r²SCAN single point with band energies (10 atoms, 196 k-points, bands at 40 k-points): 29 s on 4 vCPUs (AMD EPYC).", "r²SCAN single point with band energies, 6 runs (10 atoms, 196 k-points): from 16 s (bands at 105 k-points) to 40 s (bands at 594 k-points) on 16 vCPUs, summing to 3.0 min.", "BoltzTraP2, band interpolation and Boltzmann transport, 4 runs (10 atoms): from 5 s (7 bands, 40 irreducible k-points) to 10 s (8 bands, 594 irreducible k-points) on 4 vCPUs (AMD EPYC), summing to 28 s.", "Together these used 51 vCPU-minutes."]}}